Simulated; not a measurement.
{"formula": "BaSnP", "space_group": "P4/nmm", "property": "orbital make-up of the electronic states", "method": {"name": "r²SCAN+rVV10, with Löwdin's projections of the states", "program": "our DFT code", "known_error": "In our tests on 61 crystals, our DFT code and VASP agreed within 0.05 eV on a centre and 1 point on a share nine times in ten, but another choice of orbitals often changes a share by 10 to 60% of itself, and typically moves a centre by 0.1 eV, or by 0.3 for an early metal's d and 0.7 for a metal's p."}, "notes": ["Our DFT code projects the states on free atoms' orbitals, made orthogonal by Löwdin's method, and our own script averages over energy, so counts and shares are approximate.", "A shell's centre is the mean energy of the middle 80% of its filled states, over all its element's atoms, and its marks are the means around their 10% and 90% points. Its count includes its share of the bonds, so a formally empty shell has one too.", "Energies are from the Fermi level, and states are counted down to −17 eV. A shell may have gaps between its marks, so its centre is a mean and needn't be a level. Weight in a distant band can pull a mark far out, and the centre too.", "Densities of states are of both spins, and are converged to about 5%, except beside narrow peaks and in dips. Those at the Fermi level are averaged over about 0.1 eV, so beside a steep edge they take in its tail.", "The rest of the states lies in shells that aren't named, such as most elements' outer s, or in no orbital, as between the atoms. Most metals' empty p shells aren't projected on, so their neighbours' counts and shares take in part of that weight.", "The empty d shell of Ba is projected on for the shares, and not for the counts.", "The d shell of Ba is wide enough to take in part of the neighbours' states, so its weight at the Fermi level can be too high.", "These states are calculated without spin–orbit coupling, which would split Ba 5p and Sn 5p."], "structure": {"origin_choice": 2, "cell": {"a": 4.591, "c": 9.147}, "sites": [["Ba", "2c", 0.25, 0.25, 0.1751], ["Sn", "2c", 0.25, 0.25, 0.5563], ["P", "2c", 0.25, 0.25, 0.8236]], "relaxed_in": "r²SCAN+rVV10", "starting_structure": "a calculated one, made by putting other elements into a structure from the Materials Project or the Crystallography Open Database and relaxing it with the learned potential PET-OMat"}, "values": {"filled_shells": {"Ba 5p": {"electrons_per_atom": 6.0, "centre_eV": -13.15, "lower_mark_eV": -13.4, "upper_mark_eV": -12.3}, "Sn 5s": {"electrons_per_atom": 1.6, "centre_eV": -7.06, "lower_mark_eV": -10.1, "upper_mark_eV": -3.2}, "Sn 5p": {"electrons_per_atom": 2.5, "centre_eV": null, "lower_mark_eV": null, "upper_mark_eV": -0.8}, "P 3p": {"electrons_per_atom": 4.5, "centre_eV": -1.85, "lower_mark_eV": -4.5, "upper_mark_eV": -0.7}}, "states_at_the_fermi_level_per_eV_per_atom": 0.34, "mean_states_per_eV_per_atom_in_ranges_from_the_fermi_level": {"−1.5 to 0 eV": 0.47, "−0.3 to 0 eV": 0.36, "0 to 0.3 eV": 0.32, "0 to 1.5 eV": 0.26}, "shares_at_the_fermi_level_percent": {"Sn 5p": 41, "P 3p": 36, "Ba 5d": 15, "Sn 5s": 4, "the rest": 4}, "states_at_the_fermi_level_per_eV_per_atom_of_its_element": {"Ba 5d": 0.15, "Sn 5s": 0.046, "Sn 5p": 0.42, "P 3p": 0.37}}, "ground_state": {"method": "r²SCAN+rVV10", "program": "our DFT code", "energy_above_hull_meV_per_atom": 26, "magnetic_order": "none"}, "notes_on_the_results": {"notes": ["Part of Sn 5p lies far down, among the s bands, which pull its lower mark down to −8.3 eV, and can pull its centre too, which comes out at −2.84 eV, so neither is given as a value.", "Within 1.5 eV of the Fermi level the density of states, per eV and atom and averaged over about 0.1 eV, is highest (0.82) at −1.30 eV. Within 1.5 eV of the Fermi level it is lowest (0.18) at +0.75 eV."]}, "run_times": {"this_property": ["Our DFT code, r²SCAN+rVV10 single point with density of states, 2 runs (6 atoms, 256 k-points, 1,372-point k-mesh for the density of states): 11 to 15 s each on 16 vCPUs (AMD EPYC).", "Of these, the runs added for the analysis of the shells (methods run: r²SCAN+rVV10) used 4.0 vCPU-minutes.", "Of these, the runs added for the analysis of the Fermi level (methods run: r²SCAN+rVV10) used 2.9 vCPU-minutes.", "A calculation may also rest on runs that weren't added for it."]}}